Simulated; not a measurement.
{"formula": "NaAcW2O8", "space_group": "I-4", "property": "spin–orbit splittings at the band edges", "method": {"name": "r²SCAN with spin–orbit coupling", "program": "dft", "known_error": "In our tests on 11 semiconductors with no atom heavier than tellurium, r²SCAN's split-off energies were typically 5% under the measured ones (in Carrier and Wei, arXiv:cond-mat/0403409), while its gaps are usually too narrow, and its spin splittings have had only one test against measurement (Sakano et al., arXiv:1205.3005)."}, "notes": ["The bands, and so the gap, were made self-consistent with spin–orbit coupling, with no atom moved.", "Coordinates of k are in the reciprocal axes of the conventional cell.", "The remaining notes are on the crystal's structure and ground state.", "In a wide-gap oxide of Ti, V, Nb, Ta, Mo or W, the gap in r²SCAN is typically 0 to 15% below the measured edge of absorption, by our tests."], "values": {"r²SCAN_gap_without_the_coupling_eV": 4.87, "r²SCAN_gap_with_the_coupling_eV": 4.81, "valence_top_at": "Γ", "conduction_bottom_at": "zone-boundary point k = (0, 0, 1)", "valence_spin_splitting_meV": 0, "valence_spin_splitting_coefficient_α_eV_Å": "under 0.05", "conduction_spin_splitting_meV": 0, "conduction_spin_splitting_coefficient_α_eV_Å": "under 0.05"}, "structure": {"cell": {"a": 5.454, "c": 11.811}, "sites": [["Na", "2a", 0, 0, 0], ["Ac", "2c", 0, 0.5, 0.25], ["W", "2b", 0, 0, 0.5], ["W", "2d", 0, 0.5, 0.75], ["O", "8g", 0.1426, 0.2299, 0.4151], ["O", "8g", 0.1406, 0.7362, 0.8324]], "relaxed_in": "r²SCAN", "starting_structure": "a calculated one from the Alexandria database"}, "ground_state": {"method": "r²SCAN", "program": "dft", "energy_above_hull_meV_per_atom": 0, "magnetic_order": "none"}, "notes_on_the_results": {"notes": ["Without the coupling, neither edge is a threefold level that lies clear of the other bands, so no split-off energy is given.", "Spins at the valence edge: the band's two branches lie within 1 meV of each other. Near Γ they have no splitting that is linear in k, or one with a coefficient under 0.05 eV Å.", "Spins at the conduction edge: the band's two branches lie within 1 meV of each other. Near the zone-boundary point k = (0, 0, 1) they have no splitting that is linear in k, or one with a coefficient under 0.05 eV Å. The fit gives about 0.026, which is too small to be resolved here."]}, "run_times": {"this_property": ["r²SCAN+SOC single point with band energies (12 atoms, 75 k-points, with a search for the band edges over many further k-points): 2.7 min on 16 vCPUs (Intel Xeon)."]}}